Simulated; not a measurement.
{"formula": "MnO2", "space_group": "P4_2/mnm", "property": "phonon spectrum", "method": {"name": "harmonic phonons by finite displacements in r²SCAN+U", "program": "The DFT code for the forces and phonopy 4.13 for the interpolation, with our own scripts for the force constants and sums", "known_error": "In our tests of r²SCAN on magnetic insulators, mostly with a U, the highest optical frequency at Γ, without any longitudinal shift, was typically 1% from the measured one and at worst 35% (17 crystals), and the entropy, which lacks the spins' part, up to 22% too low (4)."}, "notes": ["The force constants are from frozen waves at 10 distinct wavevectors, on a superlattice that is at least 11 Å across.", "The LO–TO splitting is from Born charges and ε∞ found by perturbation theory with PBEsol+U, on the crystal as relaxed in PBEsol+U, with a U of 3.9 eV on Mn, so the longitudinal modes and the highest frequency are less sure than the rest.", "The sums over the modes are given whether or not the crystal survives to each temperature, and leave out anharmonicity, thermal expansion and the spins' part.", "An instability between the calculated wavevectors could be missed, as could a weak one to a uniform strain.", "The Debye temperature is that of a Debye spectrum with the same mean frequency, and can lie far from the usual one, which rests on the sound waves.", "The dispersion's lines are in the reciprocal axes of the conventional cell, and run from Γ up to the wave that doubles the primitive cell. A point with * is interpolated, which is least sure for the lowest branches, and can make a real mode imaginary. At ζ = 0 the longitudinal modes have their shift for that direction.", "The remaining notes are on the crystal's structure and ground state.", "In our tests on oxides, the gap in r²SCAN with a U missed measured ones by 0.5 eV on average, and was about as often too wide as too narrow.", "r²SCAN+U can choose the wrong magnetic order, or give one to a crystal that really has none."], "values": {"has_imaginary_modes": false, "highest_frequency_cm-1": 813, "optical_frequencies_at_gamma_cm-1": [124, 239, 346, 346, 382, 382, 427, 513, 548, 548, 574, 614, 614, 705, 800], "frequencies_at_zone_boundary_cm-1": {"M": [158, 158, 183, 183, 295, 295, 314, 314, 400, 400, 541, 541, 551, 551, 628, 628, 775, 775], "X": [182, 182, 197, 197, 282, 282, 335, 335, 421, 421, 526, 526, 566, 566, 683, 683, 806, 806], "A": [198, 198, 303, 303, 309, 309, 310, 310, 451, 451, 557, 557, 586, 586, 593, 593, 749, 749], "R": [230, 230, 262, 262, 297, 297, 331, 331, 454, 454, 568, 568, 578, 578, 655, 655, 683, 683], "Z": [259, 259, 290, 290, 302, 302, 328, 328, 447, 447, 526, 526, 585, 585, 604, 604, 745, 745]}, "dispersion_cm-1": {"(ζ, 0, 0)": {"ζ = 0": [0, 0, 0, 124, 239, 346, 359, 382, 427, 443, 513, 548, 548, 574, 614, 705, 768, 800], "ζ = 1/8*": [55, 69, 75, 141, 236, 346, 360, 376, 424, 437, 514, 546, 549, 574, 619, 706, 770, 804], "ζ = 1/4*": [105, 131, 137, 183, 227, 339, 357, 362, 419, 426, 517, 540, 553, 573, 635, 707, 777, 811], "ζ = 3/8*": [147, 178, 180, 209, 235, 318, 344, 344, 420, 421, 521, 533, 559, 570, 659, 700, 791, 813], "ζ = 1/2": [182, 182, 197, 197, 282, 282, 335, 335, 421, 421, 526, 526, 566, 566, 683, 683, 806, 806]}, "(ζ, ζ, 0)": {"ζ = 0": [0, 0, 0, 124, 239, 346, 359, 382, 427, 443, 513, 548, 548, 574, 614, 705, 768, 800], "ζ = 1/8*": [35, 75, 137, 152, 233, 341, 353, 379, 420, 428, 515, 546, 549, 573, 616, 706, 780, 805], "ζ = 1/4": [88, 133, 204, 216, 232, 306, 328, 368, 408, 420, 520, 543, 550, 570, 621, 694, 792, 799], "ζ = 3/8*": [135, 169, 193, 210, 257, 298, 308, 343, 401, 413, 530, 542, 551, 562, 626, 653, 778, 788], "ζ = 1/2": [158, 158, 183, 183, 295, 295, 314, 314, 400, 400, 541, 541, 551, 551, 628, 628, 775, 775]}, "(0, 0, ζ)": {"ζ = 0": [0, 0, 0, 124, 239, 346, 346, 382, 382, 427, 548, 548, 574, 614, 614, 699, 705, 800], "ζ = 1/8*": [74, 74, 137, 154, 282, 339, 339, 380, 380, 420, 550, 550, 578, 605, 605, 686, 723, 790], "ζ = 1/4*": [150, 150, 215, 269, 321, 321, 363, 368, 368, 400, 541, 541, 585, 594, 594, 669, 741, 769], "ζ = 3/8*": [217, 217, 276, 304, 304, 333, 333, 369, 382, 432, 528, 528, 588, 589, 589, 641, 746, 751], "ζ = 1/2": [259, 259, 290, 290, 302, 302, 328, 328, 447, 447, 526, 526, 585, 585, 604, 604, 745, 745]}}, "density_of_states": {"bin_width_cm-1": 50, "percent_of_modes": [0, 1, 2, 5, 11, 8, 14, 7, 8, 1, 9, 14, 6, 4, 5, 5, 1]}, "mean_frequency_cm-1": 445, "mean_frequency_by_element_cm-1": {"Mn": 336, "O": 499}, "debye_temperature_of_the_mean_frequency_K": 853, "widest_gap_cm-1": 38, "branch_groups": [{"branches": 10, "range_cm-1": [0, 475], "kinetic_energy_percent": {"Mn": 52, "O": 48}}, {"branches": 8, "range_cm-1": [513, 813], "kinetic_energy_percent": {"O": 90, "Mn": 10}}], "zero_point_energy_meV_per_atom": 82.7, "vibrational_free_energy_meV_per_atom": {"50 K": 83, "100 K": 82, "200 K": 78, "298 K": 67, "600 K": 3, "1000 K": -137}, "vibrational_entropy_J_per_K_mol_atoms": {"50 K": 0.2, "100 K": 1.7, "200 K": 7.3, "298 K": 13.1, "600 K": 27.2, "1000 K": 39.1}, "isochoric_heat_capacity_J_per_K_mol_atoms": {"50 K": 0.7, "100 K": 4.3, "200 K": 12.2, "298 K": 17.1, "600 K": 22.4, "1000 K": 24.0}, "isochoric_specific_heat_at_298_K_J_per_g_K": 0.589, "mean_on_site_force_constant_N_per_m": {"Mn": 431, "O": 266}, "rms_displacement_along_one_axis_at_298_K_Å": {"Mn": 0.05, "O": 0.066}, "rms_displacement_along_one_axis_at_0_K_Å": {"Mn": 0.033, "O": 0.051}, "rms_displacement_by_axis_at_298_K_Å": {"Mn": {"c": 0.046, "perpendicular to c": 0.051}, "O": {"c": 0.057, "perpendicular to c": 0.07}}}, "measured": ["The measured heat capacity is 18.26 J/(K·mol of atoms), at 298 K, by adiabatic calorimetry (assessed by Jacob et al., High Temperature Materials and Processes, 2011).", "The measured standard entropy is 17.58 J/(K·mol of atoms), at 298.15 K, by adiabatic calorimetry (Robie and Hemingway, Journal of Chemical Thermodynamics, 1985).", "A measured heat capacity is at constant pressure, and so tends to lie above one at constant volume. It also includes any share of the spins and of the conduction electrons.", "A measured entropy includes any share of the spins and of the conduction electrons, and what expansion adds, which a value at a fixed volume leaves out.", "Measured: heat capacity 54.02 J/(mol K) (rutile, 298 K).", "Measured: heat capacity 54 J/(mol K) (β, 298 K).", "Measured: heat capacity 54.02 J/(mol K), or 18.01 J/(K·mol of atoms) (pyrolusite, 298.15 K).", "Measured on MnO2 (lambda, delithiated spinel, Fd-3m): highest zone-centre phonon 640 cm⁻¹ (powder, ex situ Raman mapping).", "Measured: standard entropy 53 J/(mol K) (pyrolusite, 298 K).", "Measured: standard entropy 53.1 J/(mol K) (298.15 K, evaluated compilation)."], "structure": {"cell": {"a": 4.387, "c": 2.88}, "sites": [["Mn", "2a", 0, 0, 0], ["O", "4f", 0.3052, 0.3052, 0]], "relaxed_in": "r²SCAN+U (U = 1.7 eV on Mn)", "starting_structure": "a measured one from the Crystallography Open Database"}, "ground_state": {"method": "r²SCAN+U", "program": "dft", "energy_above_hull_meV_per_atom": 0, "magnetic_order": "antiferromagnetic"}, "notes_on_the_results": {"notes": ["The optical frequencies at Γ are without the shift of the longitudinal modes, which takes none above the highest.", "The zone's boundary is listed only where a wave doubles the cell. The softest mode there has 74% of its kinetic energy on Mn and 26% on O, and moves the atoms mostly perpendicular to c. Mn moves furthest.", "The forces are those of its calculated antiferromagnetic order at 0 K."]}, "run_times": {"this_property": ["r²SCAN+U single point (6 atoms, 1,024 k-points, spin-polarised): 24 s on 4 vCPUs (AMD EPYC).", "r²SCAN+U single point, 13 runs (spin-polarised): from 16 s (6 atoms, 1,024 k-points) to 41 s (12 atoms, 8×8×8 k-mesh) on 16 vCPUs (AMD EPYC), summing to 6.4 min.", "r²SCAN+U single point, 19 runs (spin-polarised): from 30 s (12 atoms, 512 k-points) to 71 s (24 atoms, 256 k-points) on 16 vCPUs, summing to 18 min.", "PBEsol+U single point, 14 runs (6 atoms, spin-polarised): from 4 s (90 k-points, light settings) to 12 s (720 k-points) on 4 vCPUs (AMD EPYC), summing to 93 s.", "PBEsol+U search for the lowest filling of the orbitals, 2 runs (6 atoms, 54 k-points, spin-polarised, light settings): 2 to 3 s each on 4 vCPUs (AMD EPYC).", "PBEsol+U relaxation (6 atoms, 320 k-points, spin-polarised, 5 steps): 12 s on 4 vCPUs (AMD EPYC).", "PBEsol+U single point with band energies, 3 runs (6 atoms, 648 k-points, spin-polarised): from 7 s (bands at 4 k-points) to 16 s (bands at 347 k-points) on 4 vCPUs (AMD EPYC), summing to 33 s.", "PBEsol+U DFPT permittivity and Born charges with their ground state (6 atoms, 648 k-points, 2,592-point k-mesh for the field's response in a reduced basis, 6,144-point k-mesh for the sum of the electric susceptibility, spin-polarised): 2.6 min on 16 vCPUs (AMD EPYC).", "phonopy, phonon spectrum and thermal properties from given force constants (6 atoms): 2 s on 4 vCPUs (AMD EPYC).", "phonopy, phonon density of states from given force constants (6 atoms): 2 s on 4 vCPUs (AMD EPYC).", "phonopy, phonon dispersion from given force constants (6 atoms): 1 s on 4 vCPUs (AMD EPYC).", "Together these used 7.4 vCPU-hours."]}}